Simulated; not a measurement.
{"formula": "TiS5", "space_group": "Cmcm", "property": "electric field gradients and quadrupole couplings", "method": {"name": "r²SCAN+rVV10", "program": "dft", "known_error": "These runs use's own PAW data, which differ from the ground state's."}, "notes": ["The gradients are for atoms at rest. Vzz is the tensor's principal value of largest size. A coupling is the size of eQVzz/h, for the isotope's tabulated quadrupole moment Q (Stone, IAEA, INDC(NDS)-0833, 2021). A site's number counts its element's sites in the structure's order."], "caution": "Some of these results are doubtful; see the notes after them.", "structure": {"cell": {"a": 3.345, "b": 12.825, "c": 11.354}, "sites": [["Ti", "4c", 0, 0.1802, 0.25], ["S", "4c", 0, 0.8197, 0.25], ["S", "8f", 0, 0.2794, 0.0581], ["S", "8f", 0, 0.436, 0.6595]], "relaxed_in": "r²SCAN+rVV10", "starting_structure": "a calculated one from the Open Quantum Materials Database"}, "values": {"sites": {"Ti": {"Vzz_1e21_V_per_m2": -1.69, "asymmetry": 0.47, "Vzz_axis": "along c", "isotope": "49Ti", "quadrupole_coupling_size_MHz": 10.1, "highest_NQR_line_MHz": 2.11}, "S1": {"Vzz_1e21_V_per_m2": -6.09, "asymmetry": 0.77, "isotope": "33S", "quadrupole_coupling_size_MHz": 10.2, "highest_NQR_line_MHz": 5.58}, "S2": {"Vzz_1e21_V_per_m2": -24.7, "asymmetry": 0.2, "isotope": "33S", "quadrupole_coupling_size_MHz": 41.4, "highest_NQR_line_MHz": 20.8}, "S3": {"Vzz_1e21_V_per_m2": 21.0, "asymmetry": 0.15, "isotope": "33S", "quadrupole_coupling_size_MHz": 35.3, "highest_NQR_line_MHz": 17.7}}}, "ground_state": {"method": "r²SCAN+rVV10", "program": "dft", "energy_above_hull_meV_per_atom": 103, "magnetic_order": "none"}, "notes_on_the_results": {"notes": ["At S1, S2 and S3, a coarser mesh of k-points may change the gradient by up to a quarter, or by 0.04 × 10²¹ V/m² where it is small.", "The remaining notes are on the crystal's structure and ground state.", "The ground state's bands, in r²SCAN+rVV10, touch or overlap only slightly, and that functional can close a real gap."]}, "run_times": {"this_property": ["r²SCAN+rVV10 single point with electric field gradients (12 atoms, 750 k-points): 66 s on 4 vCPUs (Intel Xeon).", "r²SCAN+rVV10 single point with electric field gradients on a coarser k-mesh as a check (12 atoms, 432 k-points): 42 s on 4 vCPUs (Intel Xeon).", "Together these used 7.2 vCPU-minutes."]}}